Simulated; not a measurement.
{"formula": "LaTbOs2P2O2", "space_group": "P4mm", "property": "relaxed structure and formation energy", "method": {"name": "r²SCAN", "program": "our DFT code", "known_error": "On compounds of trivalent lanthanides with 4f in the core in our tests, it missed measured volumes by 1.5% and five formation enthalpies by 0.1 eV per atom on average. Its competing phases and elements may have used any of our builds. Put on one zero, their energies agreed within 0.13 meV per atom in nine of ten, but about one magnetic run in fifty ended in another state."}, "notes": ["A learned potential took the relaxation's first steps, and DFT finished it. No distortion of lower symmetry was looked for, except any that an order of spins or orbitals brings, so the crystal may be unstable against one.", "The values with spin–orbit coupling rest on a further run, with no atom moved. All the others leave it out. The coupling's change in the states at the Fermi level is from a coarse mesh of k-points, which in our tests left it up to 0.06 per eV per atom off.", "The hull is built from a list of measured and predicted phases of these elements, in the same method. Most of those were relaxed by a learned potential and then loosely by DFT, which in a few left the potential's cell as it was.", "The states at the Fermi level are averaged over about 0.1 eV.", "A label such as P1 counts that element's sites, in the structure's order.", "Our list of phases has no other structure of this formula, so none was compared.", "Tb is calculated as trivalent, with its 4f electrons held in the core, so their moment and levels are left out. Its PAW file is pslibrary's, regenerated with an added f projector that was set by agreement with VASP.", "Holding 4f in the core leaves false steps in formation energy from one lanthanide to the next. In our tests against measurement, and relative to La₂O₃, the sesquioxides in plain r²SCAN are bound too weakly by 0.4 eV for each Pr, 0.25 for Nd and 0.1 for Sm, and too strongly by up to 0.1 for Tb to Er and 0.2 for Tm. Gd's and Lu's, with 4f in the valence, are 0.15 and 0.2 too weak on that scale. The steps are smaller in alloys. The energy above the hull mostly cancels these steps. A frozen 4f shell overstates the lanthanides' contraction.", "Its values with spin–orbit coupling are our DFT code's without it, plus the changes that VASP finds in r²SCAN, since our DFT code can't add it with our PAW files that hold 4f electrons in the core."], "values": {"formation_energy_eV_per_atom": -2.083, "energy_above_hull_meV_per_atom": 4, "band_gap_eV": 0.0, "states_at_fermi_level_per_eV_per_atom": 0.19, "unenhanced_sommerfeld_coefficient_mJ_per_K2_per_mol_of_atoms": 0.44, "density_g_per_cm3": 9.65, "volume_Å3_per_atom": 16.61, "magnetic_order_without_4f_moments": "none", "formation_energy_with_spin_orbit_eV_per_atom": -2.077, "band_gap_with_spin_orbit_eV": 0.0, "states_at_fermi_level_with_spin_orbit_per_eV_per_atom": 0.17, "dimensions_of_bonding": 3, "is_polar": true, "nearest_neighbours_Å": {"Tb–O": 2.27, "Os–P": 2.33, "La–O": 2.37}, "neighbours": {"La": "4 O at 2.37 Å and 4 P at 3.37 Å [1 more P at 4.03 Å]", "Tb": "4 O at 2.27 Å and 4 P at 3.33 Å", "Os": "4 P (2 at 2.33 and 2 at 2.34 Å) and 4 Os at 2.84 Å [OsP₄ tetrahedron, angles 105 to 119°]", "P1": "4 Os at 2.33 Å and 4 Tb at 3.33 Å", "P2": "4 Os at 2.34 Å and 4 La at 3.37 Å", "O": "2 Tb at 2.27 Å and 2 La at 2.37 Å"}, "shortest_distances_of_other_pairs_Å": {"Tb–Os": 3.53, "La–Os": 3.63, "La–Tb": 3.66}, "lowest_mixture_of_other_formulas": [{"formula": "LaOsPO", "space_group": "P4/nmm", "share_of_atoms": 0.5, "formation_energy_eV_per_atom": -2.088, "structure_is_by_analogy": true}, {"formula": "TbOsPO", "space_group": "P4/nmm", "share_of_atoms": 0.5, "formation_energy_eV_per_atom": -2.086, "structure_is_by_analogy": true}], "energy_above_that_mixture_meV_per_atom": 4}, "structure": {"cell": {"a": 4.017, "c": 8.234}, "sites": [["La", "1a", 0, 0, 0], ["Tb", "1b", 0.5, 0.5, 0.28], ["Os", "2c", 0.5, 0, 0.6331], ["P", "1a", 0, 0, 0.49], ["P", "1b", 0.5, 0.5, 0.7798], ["O", "2c", 0.5, 0, 0.1528]], "relaxed_in": "r²SCAN", "before_relaxation": {"source": "a calculated one from the Open Quantum Materials Database", "space_group": "P4mm", "cell": {"a": 4.031, "c": 8.193}, "sites": [["La", "1a", 0, 0, 0], ["Tb", "1b", 0.5, 0.5, 0.2809], ["Os", "2c", 0.5, 0, 0.6339], ["P", "1a", 0, 0, 0.4873], ["P", "1b", 0.5, 0.5, 0.7833], ["O", "2c", 0.5, 0, 0.1523]]}}, "notes_on_the_results": {"notes": ["Through its 4 P and 4 O, La shares faces with 4 La, edges with 4 Tb and 4 Os, and corners with 4 La and 8 Os. Through its 4 P and 4 O, Tb shares faces with 4 Tb, edges with 4 La and 4 Os, and corners with 4 Tb and 8 Os. Through its 4 P, Os shares edges with 2 La, 2 Tb and 4 Os, and corners with 4 La, 4 Tb and 4 Os (Os–P–Os 118 to 119°).", "The formation energy is relative to double hcp La, hcp Tb (taken without spin, though weak 5d moments would lower that metal by about 20 meV per atom in r²SCAN with 4f frozen), hcp Os, black P (measured enthalpies usually start from red P or else from white P, which lies higher) and O₂ molecules.", "No lower state came from starting with parallel spins.", "Its electrons could fill whole bands, but these overlap the next by at least 0.98 eV."]}, "run_times": {"relaxation_and_ground_state": ["The learned potential PET-OMat, first guess at the structure, which DFT may not use (8 atoms): 11 s on 4 vCPUs (Intel Xeon).", "Our DFT code, r²SCAN single point, 5 runs (8 atoms): from 15 s (216 k-points, spin-polarised, light settings) to 22 s (648 k-points) on 4 vCPUs (Intel Xeon), summing to 94 s.", "Our DFT code, r²SCAN relaxation (8 atoms, 294 k-points, 6 steps): 22 s on 4 vCPUs (Intel Xeon).", "Our DFT code, r²SCAN relaxation (8 atoms, 648 k-points, 5 steps): 16 s on 16 vCPUs (Intel Xeon).", "Our DFT code, r²SCAN single point with band energies (8 atoms, 384 k-points, bands at 160 k-points): 21 s on 4 vCPUs (Intel Xeon)."]}}